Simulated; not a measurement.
{"formula": "ScAl7N8", "space_group": "Cm", "property": "a dopant's or impurity's charge states, levels and formation energy", "of": {"defect": "Mg on Sc's site"}, "series": ["Guests on Sc's site in ScAl7N8 (Cm)", "Mg on Sc's site in different crystals"], "results": {"r²SCAN": {"method": {"name": "r²SCAN supercell at one k-point, searched from several starting structures in PBEsol, corrected for its size, and set against HSE06's band edges, with the energies of the states that are stable or nearly so from a larger supercell of 128 atoms", "program": "VASP 6.6.1 for the supercells and the alignment of the band edges, and our DFT code for the host's permittivities, gap in HSE06 and competing phases, with our own scripts for the search, the relaxations and the size correction", "known_error": "As it's run here, 23 levels of single acceptors were 0.20 eV from measured ones on average, or 48% of their mean depth, and mostly too deep. It gave no value for 1 more, which may be the harder ones. The tests of the method as it's run here weren't blind: the calculation, and our rules for which values count, were refined after results on those cases had been seen, though nothing was fitted to them. With earlier builds and no larger supercell, a blind test missed our pass mark on 15 acceptors, whose depths were 0.20 eV from measured ones on average (75% of the mean depth), and mostly too large. Localised holes have come out as much as 0.8 eV too deep, which for Zn in Ga₂O₃ was 108% of the measured depth. Formation energies were checked only for 8 interstitial 3d metals in Si, and were 0.43 eV (16%) from measured ones on average, and mostly too low.", "formation_energies": "They are VASP's, all raised by 0.14 eV, which is our DFT code's difference from it on single points at a charge of −1, each with its own elements. That is because VASP's PAW files here are lighter."}, "values": {"host_band_gap_in_HSE06_eV": 5.35, "stable_charges": [0, -1], "further_charges_may_be_stable": true, "transition_levels": [{"charges": "0/-1", "rests_on": "the carrier's orbital in the distorted cell without it, which avoids self-interaction", "above_valence_band_eV": 1.21, "below_conduction_band_eV": 4.13, "kind": "hole localised at the defect"}], "formation_energy_with_fermi_level_at_valence_band_top_eV": {"0": 0.88, "-1": 2.09}, "formation_energy_with_fermi_level_in_mid_gap_eV": -0.58, "growth_for_these_energies": {"favours_the_defect": "most", "chemical_potentials_from_elements_at_0_K_eV": {"Mg": -0.85, "Sc": -3.33}, "in_equilibrium_with": ["the phases into which the crystal would decompose, in its place", "N₂ gas at 1000 K and 1 bar", "solid Mg₃N₂ from the Materials Project", "solid ScN from the Materials Project"]}, "unpaired_electrons": {"0": 1, "-1": 0}}, "bader_charges": {"method": "Bader's partition of r²SCAN's density in our DFT code, on VASP's structures and spins, in units of e. They are usually much smaller than formal charges.", "by_the_cell's_charge": {"−1": {"guest": 1.69, "atom_that_it_replaces": 1.87, "nearest_neighbours": [{"element": "N", "count": 4, "mean_charge": -2.48, "in_the_perfect_crystal": -2.34}]}}}, "second_code": {"method": "Our DFT code repeated the stable states in r²SCAN as single points on VASP's structures and spins, with its own PAW files and its own energies of the elements. It then searched each for a lower electronic state, with the spin free and the atoms held. The structures, the band edges, any change in a larger supercell and any hydrogen-like estimate are taken from the first calculation, so those aren't checked. For a localised carrier only the closed shell at its structure was repeated, since its energy is taken from that.", "levels_above_valence_band": {"(0/−1)": {"VASP_eV": 1.21, "dft_eV": 1.2, "difference_as_percent_of_the_gap": -0.1}}, "formation_energy_from_the_elements_in_mid_gap": {"VASP_eV": 1.76, "dft_eV": 1.9, "difference_as_percent": 8.2}, "search_by_charge": {"−1": "It found no state more than 0.05 eV lower."}}}, "HSE06": {"method": {"name": "HSE06 supercell at one k-point, with the atoms relaxed from where r²SCAN left them after a search in PBEsol, and from its own state with a further hole, and corrected for its size, with r²SCAN's changes of energy in a larger supercell of 128 atoms", "program": "Our DFT code, after the semilocal runs in VASP 6.6.1, with our own scripts for the search, the relaxations and the size correction", "known_error": "As it's run here, 22 levels of single acceptors were 0.12 eV from measured ones on average, or 29% of their mean depth. It gave no value for 2 more, which may be the harder ones. The tests of the method as it's run here weren't blind: the calculation, and our rules for which values count, were refined after results on those cases had been seen, though nothing was fitted to them. It usually binds a localised hole less deeply than the study in r²SCAN does."}, "values": {"host_band_gap_eV": 5.35, "stable_charges": [0, -1], "further_charges_may_be_stable": true, "transition_levels": [{"charges": "0/-1", "above_valence_band_eV": 0.85, "below_conduction_band_eV": 4.5}], "capture_of_a_carrier": {"charge_before": 0, "captures": "electron", "zero_phonon_line_eV": 4.5, "relaxation_energy_eV": 0.73, "mean_phonon_energy_meV": 74, "huang_rhys_factor": 9.9, "classical_barrier_to_nonradiative_capture_eV": 4.84, "emission_peak_if_radiative_eV": 3.76, "emission_width_at_300_K_eV": 0.58}}}, "DD-RSH-CAM": {"method": {"name": "DD-RSH-CAM supercell at one k-point, with the atoms relaxed from where r²SCAN left them after a search in PBEsol, and corrected for its size, with r²SCAN's changes of energy in a larger supercell of 128 atoms", "program": "Our DFT code, after the semilocal runs in VASP 6.6.1, with our own scripts for the search, the relaxations and the size correction", "known_error": "As it's run here, 20 levels of single acceptors were 0.53 eV from measured ones on average, or 122% of their mean depth, and mostly too deep. We count that as a miss. It gave no value for 4 more, which may be the harder ones. The tests of the method as it's run here weren't blind: the calculation, and our rules for which values count, were refined after results on those cases had been seen, though nothing was fitted to them. Localised holes have come out over 1 eV too deep, which for Li in MgO is over 150% of the measured depth."}, "values": {"host_band_gap_eV": 6.0, "stable_charges": [1, 0, -1], "further_charges_may_be_stable": true, "transition_levels": [{"charges": "+1/0", "above_valence_band_eV": 0.83, "below_conduction_band_eV": 5.18}, {"charges": "0/-1", "above_valence_band_eV": 1.44, "below_conduction_band_eV": 4.56}], "capture_of_a_carrier": {"charge_before": 0, "captures": "electron", "zero_phonon_line_eV": 4.56, "relaxation_energy_eV": 0.88, "mean_phonon_energy_meV": 73, "huang_rhys_factor": 12.0, "classical_barrier_to_nonradiative_capture_eV": 3.84, "emission_peak_if_radiative_eV": 3.68, "emission_width_at_300_K_eV": 0.64}}}}, "agreement": "The functionals r²SCAN, HSE06 and DD-RSH-CAM agree that this defect can turn negative (an acceptor level), but not on whether it can also turn positive (a donor level): in r²SCAN and HSE06 it is stable at a charge of 0 and −1; in DD-RSH-CAM at +1, 0 and −1. A level counts here however deep it is, and needn't dope the crystal. In HSE06 a state at a disputed charge isn't counted, so that difference may not be real. Further charges may be stable in each. The one level that can be compared is (0/−1): r²SCAN, HSE06 and DD-RSH-CAM put it 23%, 16% and 24% of the way up their gaps, and differ by 8% of the gap. These results aren't independent: the hybrids start from r²SCAN's structures and spins, from each other's, or from their own with a further hole, and try no other charge, and r²SCAN takes HSE06's band edges.", "formation_energy_from_the_elements_in_mid_gap": {"about": "The guest comes from its element at 0 K, and any atom that it replaces returns to its own, so no compound limits their chemical potentials. The Fermi level is in the middle of HSE06's gap, and each method has its own lowest charge there. The elements have r²SCAN's structures and magnetic orders in each method, but for weak moments and moves worth under 0.05 eV, and any change that r²SCAN found in a larger supercell is added in each, unless the notes on HSE06 say otherwise. Unless it's noted otherwise, the r²SCAN and rev-vdW-DF2 values are VASP's, shifted by our DFT code's difference from it on single points in r²SCAN. The HSE06 value comes from the same code and supercells as its levels, with no dispersion forces. The rev-vdW-DF2 value comes from single points in VASP on r²SCAN's structures and spins, at each charge within 0.5 eV of the lowest in r²SCAN. HSE06's and rev-vdW-DF2's formation energies haven't been checked against measurements. HSE06's value rests on elemental Sc, and a hybrid is poorly suited to a metal with partly filled d bands.", "r²SCAN": {"program": "VASP, shifted towards our DFT code", "charge": -1, "energy_eV": 1.9}, "HSE06": {"program": "our DFT code", "charge": -1, "energy_eV": 2.04, "by_charge_with_fermi_level_at_valence_band_top_eV": {"0": 3.86, "−1": 4.71}}, "rev-vdW-DF2": {"program": "VASP, shifted towards our DFT code", "charge": -1, "energy_eV": 1.77}, "agreement": {"on_the_sign": "they agree", "spread_eV": 0.27, "spread_as_percent_of_the_mean_size": 14}}, "explaining_quantities": {"about": "These are for the first supercell, and the charges that came out stable, except those whose energy is only an estimate. Each functional relaxes from the last one's structure, and stops once it's predicted to gain under 8 meV more (16 in r²SCAN, after its first step), so distances may be a few hundredths of an Å off its own minimum, or still the last one's. One k-point can split bonds that should be equal, by as much as 6% for a soft centre in a narrow gap, and so a splitting of that size doesn't show a real distortion. A guest's move off its site may be false too. Orbitals are Kohn–Sham ones at the supercell's one k-point, which misses the band edges, and count from that functional's own valence-band top with no correction for the cell's charge, so they aren't transition levels. The nearest atoms needn't all be bonded.", "host_band_edges_on_r²SCAN's_structure_with_the_mean_potentials_aligned": {"r²SCAN": {"valence_band_top_eV": 0.0, "conduction_band_bottom_eV": 4.67}, "HSE06": {"valence_band_top_eV": -0.62, "conduction_band_bottom_eV": 4.72}}, "host_static_permittivity_in_r²SCAN_principal_values": [8.4, 8.5, 10.1], "r²SCAN": {"moments_and_shares": "within VASP's atomic spheres", "nearest_atoms_of_the_replaced_atom_Å": {"N": [2.03, 2.03, 2.04, 2.07]}, "by_charge": {"0": {"nearest_atoms_Å": {"N": [1.98, 1.98, 1.98, 2.17]}, "guest_off_its_site_Å": 0.04, "largest_move_of_a_host_atom_Å": 0.07, "percent_of_the_trapped_carrier_on_the_guest": 4}, "-1": {"nearest_atoms_Å": {"N": [2.0, 2.0, 2.01, 2.04]}, "guest_off_its_site_Å": 0.04, "largest_move_of_a_host_atom_Å": 0.04, "the_cell's_moment_μB": 0, "highest_filled_orbital": {"eV": 0.31, "percent_on_the_guest": 3}, "lowest_empty_orbital": {"eV": 5.33, "percent_on_the_guest": 0}}}}, "HSE06": {"moments_and_shares": "Hirshfeld's and Voronoi's, in our DFT code", "nearest_atoms_of_the_replaced_atom_Å": {"N": [2.02, 2.02, 2.03, 2.07]}, "by_charge": {"0": {"nearest_atoms_Å": {"N": [1.98, 1.98, 1.98, 2.2]}, "guest_off_its_site_Å": 0.04, "largest_move_of_a_host_atom_Å": 0.09, "the_cell's_moment_μB": 1, "moment_on_the_guest_μB": 0.04, "highest_filled_orbital": {"eV": 0.06, "percent_on_the_guest": 4}, "lowest_empty_orbital": {"eV": 1.37, "percent_on_the_guest": 5}}, "-1": {"nearest_atoms_Å": {"N": [2.01, 2.01, 2.01, 2.05]}, "guest_off_its_site_Å": 0.03, "largest_move_of_a_host_atom_Å": 0.04, "the_cell's_moment_μB": 0, "highest_filled_orbital": {"eV": 0.24, "percent_on_the_guest": 3}, "lowest_empty_orbital": {"eV": 6.21, "percent_on_the_guest": 0}}}}, "DD-RSH-CAM": {"moments_and_shares": "Hirshfeld's and Voronoi's, in our DFT code", "nearest_atoms_of_the_replaced_atom_Å": {"N": [2.02, 2.02, 2.03, 2.07]}, "by_charge": {"+1": {"nearest_atoms_Å": {"N": [1.95, 1.97, 2.1, 2.18]}, "guest_off_its_site_Å": 0.06, "largest_move_of_a_host_atom_Å": 0.09, "the_cell's_moment_μB": 2, "moment_on_the_guest_μB": 0.08, "highest_filled_orbital": {"eV": 0.01, "percent_on_the_guest": 4}, "lowest_empty_orbital": {"eV": 2.04, "percent_on_the_guest": 8}}, "0": {"nearest_atoms_Å": {"N": [1.97, 1.97, 1.98, 2.24]}, "guest_off_its_site_Å": 0.08, "largest_move_of_a_host_atom_Å": 0.09, "the_cell's_moment_μB": 1, "moment_on_the_guest_μB": 0.04, "highest_filled_orbital": {"eV": 0.04, "percent_on_the_guest": 4}, "lowest_empty_orbital": {"eV": 2.63, "percent_on_the_guest": 6}}, "-1": {"nearest_atoms_Å": {"N": [2.01, 2.01, 2.01, 2.05]}, "guest_off_its_site_Å": 0.03, "largest_move_of_a_host_atom_Å": 0.05, "the_cell's_moment_μB": 0, "highest_filled_orbital": {"eV": 0.22, "percent_on_the_guest": 3}, "lowest_empty_orbital": {"eV": 7.08, "percent_on_the_guest": 1}}}}}, "structure": {"host": {"relaxed_in": "r²SCAN", "relaxed_by": "our DFT code", "cell": {"a": 10.037, "b": 6.322, "c": 7.426, "beta": 132.42}, "sites": [["Sc", "2a", 0, 0, 0], ["Al", "2a", 0.0914, 0, 0.6677], ["Al", "2a", 0.5068, 0, 0.0055], ["Al", "2a", 0.5827, 0, 0.6645], ["Al", "4b", 0.2545, 0.253, 0.5017], ["Al", "4b", 0.3413, 0.2476, 0.1728], ["N", "2a", 0.2063, 0, 1.0004], ["N", "2a", 0.2828, 0, 0.6684], ["N", "2a", 0.7005, 0, 0.0034], ["N", "2a", 0.7621, 0, 0.6476], ["N", "4b", 0.0329, 0.2643, 0.1804], ["N", "4b", 0.4455, 0.2523, 0.5034]], "starting_structure": "an ordered model of a disordered alloy, made by putting other elements into a structure from the Materials Project or the Crystallography Open Database and relaxing it with the learned potential PET-OMat"}, "defect_in_r²SCAN": {"supercell_vectors_Å": [[-5.012, 6.322, 5.48], [5.012, 6.322, -5.48], [-5.026, 6.322, -5.484]], "the_16_nearest_atoms_from_the_guest_by_charge_Å": {"0": [["N", -0.49, 1.65, 0.97], ["N", -0.49, -1.65, 0.97], ["N", -0.55, 0.0, -1.9], ["N", 2.17, 0.0, 0.01], ["Al", -2.37, -1.58, 0.93], ["Al", -2.37, 1.58, 0.93], ["N", -3.0, 0.0, 0.02], ["Al", -2.43, 0.0, -1.82], ["Al", 0.07, -1.55, -2.71], ["Al", 0.07, 1.55, -2.71], ["Al", 0.07, -3.15, 0.03], ["Al", 0.07, 3.15, 0.03], ["Al", 0.07, -1.59, 2.74], ["Al", 0.07, 1.59, 2.74], ["Al", 2.56, 1.62, 0.98], ["Al", 2.56, -1.62, 0.98]], "-1": [["N", -0.61, -1.64, 0.97], ["N", -0.61, 1.64, 0.97], ["N", -0.65, 0.0, -1.9], ["N", 2.04, 0.0, -0.01], ["Al", -2.47, 1.57, 0.93], ["Al", -2.47, -1.57, 0.93], ["Al", 2.49, -1.55, 0.93], ["Al", 2.5, 1.55, 0.93], ["N", -3.1, 0.0, 0.01], ["Al", 2.52, 0.0, -1.81], ["Al", -2.52, 0.0, -1.82], ["Al", -0.01, -1.54, -2.7], ["Al", -0.01, 1.54, -2.7], ["Al", -0.01, -3.12, 0.03], ["Al", -0.01, 3.13, 0.03], ["Al", -0.01, 1.59, 2.71]]}}}, "notes": {"on all the methods": ["Charges from +1 to −1 were calculated, in a supercell of 64 atoms whose images lie 9.8 Å apart. There, at one mean-value k-point, away from Γ, VASP relaxed 17 defect structures with PBEsol, and then, with r²SCAN, the best at each charge that the defect held. A relaxation stops, often at its first step in the second functional, once it is predicted to gain under 4 meV more in the first or 8 meV in the second (16 after its first step), and that gain is counted. One that runs out of steps may have up to 50 meV left. The size correction (after Kumagai and Oba) uses a static permittivity of 8.4 to 10.1 by axis. Of the structures in PBEsol, 4 began from random distortions, at a charge of −1. Where PBEsol left other forms near the best there, the lowest few were relaxed in r²SCAN too. That stage found no clearly lower state that is counted.", "Only the nearest neighbours are listed, so longer bonds may be left out.", "Every value leaves out spin–orbit coupling, which in r²SCAN hardly changes the host's gap.", "The host was relaxed with its symmetry kept. On a coarser k-mesh that both codes took, VASP's gap with the supercell's PAW files differs from our DFT code's in HSE06 by −0.011 eV (−0.2%), and in DD-RSH-CAM by −0.051 eV (−0.8%). The conduction-band bottom is set by our DFT code's gap, so depths below it from VASP's cells would change by as much against VASP's own.", "DD-RSH-CAM's share of exact exchange comes from the electronic permittivity in r²SCAN, and wasn't made self-consistent. Fitted to the screening in the random-phase approximation on r²SCAN's bands, its inverse range is 1.42 Å⁻¹.", "The search can still miss a lower structure. In 91 settled defects of a random sample, twelve further random starting structures at each charge that they held lowered the least energy at some Fermi level by over 0.1 eV in 11, in r²SCAN's first supercell. The median of those falls was 0.4 eV (17% of the gap), and the largest 1.9 eV. Counting unstable charges too, 27 of 424 states fell by over 0.1 eV. This record's values include no such further random structures.", "To scale any error here, 0.1 eV is 1.9% of this crystal's gap in HSE06. The tests and other runs of ours that the methods' notes cite mostly used earlier builds of the programs."], "on r²SCAN": ["Aligned by the mean electrostatic potential, HSE06's valence-band top lies 0.62 eV below r²SCAN's, and its conduction-band bottom 0.05 eV above r²SCAN's, whose gap is 4.67 eV with the supercell's settings. Unless it is said below, a deep level stays put while those edges move, so its depth changes by that edge's shift.", "With r²SCAN, VASP also relaxed the states that are stable or nearly so in a larger supercell, of 128 atoms whose images lie 11.9 Å apart, and corrected them likewise. That changed their energies by 0.00 eV at 0 with the hole trapped and −0.03 eV at −1. The results include those changes, while the structures and the relaxation that follows a capture are the first cell's. Any other charge takes the change of the nearest one that was repeated without a trapped carrier. Counting from the valence-band top, the first cell alone gave (0/−1) at 1.24 eV.", "At the level (0/−1) the hole is localised on a single N (one with 3 Al and 1 Mg neighbours). Its energy is taken from the orbital that it empties, in the distorted cell with that orbital filled, since r²SCAN would spread it out, and moves with the valence-band top from r²SCAN to HSE06. It isn't known whether the defect can turn positive, since no starting structure put a second hole into the first one's distortion.", "At a charge of −1, it has 4 N at 2.00 to 2.04 Å, where Sc had 4 N at 2.02 to 2.07 Å. At a charge of 0 the defect has the localised hole. 58% of its orbital is on one N. The N's 3 bonds to Al, of 1.86 Å, lengthen by 0.06 Å, and its bond to Mg, of 2.04 Å, lengthens by 0.13 Å.", "These energies put the crystal 84 meV per atom above its competing phases of other formulas, so it is taken as level with them, which narrows the chemical potentials' range or fixes them.", "The following capture's numbers are only for information, and aren't settled, since the carrier is loosely trapped, and in an earlier test in GaN such a one's emission came out 0.8 eV too low, or 23% of its gap. At a charge of 0 the defect can capture an electron from the conduction-band bottom, which frees 4.14 eV. The atoms then move, by 1.0 amu^½ Å in mass-weighted distance, and give 0.66 eV to phonons, so the emission peaks at 3.48 eV. Of that relaxation, 0.22 eV is the correction for the cell's size, mostly for the ions' polarisation beyond it. The motion and its forces are only those within the cell. By the forces that set off that motion, the phonons' mean energy is 76 meV, and so the Huang–Rhys factor is 8.7. That makes the band 0.53 eV wide at half its height in the cold, and 0.56 eV at 300 K. The two states' parabolas cross 4.6 eV up, which is the classical barrier to capture without light. Any error in HSE06's gap passes into these energies.", "By this method a hole also traps itself in the perfect crystal, by 0.40 eV, so no more than the rest of its depth binds it to the defect.", "N₂ is taken as no richer than at 1000 K and 1 bar, and all else is at 0 K. With the Fermi level less than 3.25 eV below the conduction-band bottom its energy is below zero, so it would form until it had pushed the Fermi level back. No growth is in equilibrium with so unstable a crystal. ", "In GaN, two holes that spread as far over their neighbours as this one still came out about 0.2 eV too deep, or 6% of its gap, in the larger supercell. HSE06 often makes so wide a gap too narrow, by a few tenths of an eV or, in the widest, by over 2 eV, so levels may lie further from one edge or both than is given, and one just inside the true gap may be missed. The edges' error also passes into the formation energies of charged states, and of those with a shallow or localised carrier.", "The chemical potentials rest on energies at 0 K in r²SCAN, by our DFT code, of the elements, the host and any competing phases, each relaxed within its symmetry and searched for lower magnetic states in small cells. Those phases were picked from lists of known and predicted crystals by earlier calculations and learned potentials' estimates, so one may have been missed. Unmeasured cells that seem to be only the host with a little of the guest weren't counted."], "on HSE06": ["Our DFT code then relaxed the perfect cell and five of the defect's structures in HSE06, on the same lattice. The perfect cell's atoms moved by up to 0.01 Å, which gained 0.01 eV, and the defect's structures were given the same moves beforehand. The valence-band top and the gap of 5.35 eV are HSE06's by our DFT code for the crystal's own cell, whose atoms were relaxed likewise, but on a k-mesh and with its symmetry kept. That hardly changed the gap.", "At each structure's end our DFT code searched for a lower electronic state, with the net spin free. The atoms were held in that search, so it can miss a state that is lower only once they have moved. For the states that count it found none more than 0.03 eV lower.", "At a charge of +1 the defect was also relaxed from this hybrid's state at a charge of 0, with a further hole put on another N nearby, which gave no clearly lower state with that hole trapped.", "With r²SCAN, VASP also relaxed the states that are stable or nearly so in a larger supercell, of 128 atoms whose images lie 11.9 Å apart, and corrected them likewise. That changed their energies by 0.00 eV at 0 and −0.03 eV at −1. HSE06 wasn't run in that cell, and its energies at those charges are given the same changes. Any other charge takes the change of the nearest one that was repeated without a trapped carrier. Where its own hole is spread and not trapped, that state takes the change of the one without it.", "As the Fermi level rises through the gap, the defect's charge goes from 0 to −1. (0/−1) lies 0.85 eV above the valence-band top and 4.50 eV below the conduction-band bottom. No positive state was found to be stable in the gap.", "Counting from the valence-band top, the study from r²SCAN's energies, in the same gap, has (0/−1) at 1.21 eV. That study's energy at a charge of 0 isn't plain r²SCAN's, whose self-interaction tends to spread a carrier. The trapped hole's energy is taken from its orbital, as calculated in the same structure without that carrier.", "At a charge of −1, it has 4 N at 2.01 to 2.05 Å, where Sc had 4 N at 2.02 to 2.06 Å. At a charge of 0, with one unpaired electron and 58% of the atoms' spin on one N, it has 4 N at 1.98 to 2.20 Å, where Sc had 4 N at 2.02 to 2.06 Å.", "The defect's own relaxation in HSE06 gained 0.01 eV at 0 and 0.01 eV at −1. With self-interaction taken out, the study in r²SCAN traps a hole 1.21 eV from the valence-band top, at a charge of 0. Methods can differ by half an eV or more on such a carrier, even on one structure.", "At a charge of 0 the defect can capture an electron from the conduction-band bottom, which frees 4.50 eV. The atoms then move, by 1.0 amu^½ Å in mass-weighted distance, and give 0.73 eV to phonons, so the emission peaks at 3.76 eV. Of that relaxation, 0.22 eV is the correction for the cell's size, mostly for the ions' polarisation beyond it. The motion and its forces are only those within the cell. By the forces that set off that motion, the phonons' mean energy is 74 meV, and so the Huang–Rhys factor is 9.9. That makes the band 0.55 eV wide at half its height in the cold, and 0.58 eV at 300 K. The two states' parabolas cross 4.8 eV up, which is the classical barrier to capture without light. Any error in HSE06's gap passes into these energies. Stiff modes rule the phonons' mean energy, so the Huang–Rhys factor is a lower bound. This hybrid's light, as it's calculated here, wasn't checked against measurement.", "These further numbers aren't settled. A state at a charge of +1 isn't counted, since a carrier is held only weakly or loosely, and a distortion that wasn't calculated might trap it. If it is counted, then by HSE06's own states, at +1, 0 and −1, (+1/0) lies 0.30 eV above the valence-band top.", "HSE06 often makes so wide a gap too narrow, by a few tenths of an eV or, in the widest, by over 2 eV, so levels may lie further from one edge or both than is given, and one just inside the true gap may be missed.", "The search can miss holes that are trapped on separate anions, and the hybrid was given a further start for them only where its notes say so, on one choice of atoms. So a state with several holes may lie lower than any here, by some tenths of an eV or more, which would move or add levels on the valence band's side."], "on DD-RSH-CAM": ["Our DFT code then relaxed the perfect cell and four of the defect's structures in DD-RSH-CAM, on the same lattice. The perfect cell's atoms moved by up to 0.01 Å, which gained 0.01 eV, and the defect's structures were given the same moves beforehand. The valence-band top and the gap of 6.00 eV are DD-RSH-CAM's by our DFT code for the crystal's own cell, whose atoms were relaxed likewise, but on a k-mesh and with its symmetry kept. That hardly changed the gap. DD-RSH-CAM's share of exact exchange falls from 100% at short range to 22% at long range, which is the inverse of the crystal's electronic permittivity, and is half way between at 0.3 Å.", "At each structure's end our DFT code searched for a lower electronic state, with the net spin free. The atoms were held in that search, so it can miss a state that is lower only once they have moved. At a charge of +1 the state that counts is that search's, with two unpaired electrons, and lies 1.07 eV below the state with no net spin from which the search began, which is part of its gain on relaxing.", "With r²SCAN, VASP also relaxed the states that are stable or nearly so in a larger supercell, of 128 atoms whose images lie 11.9 Å apart, and corrected them likewise. That changed their energies by 0.00 eV at 0 and −0.03 eV at −1. DD-RSH-CAM wasn't run in that cell, and its energies at those charges are given the same changes. Any other charge takes the change of the nearest one that was repeated without a trapped carrier. Where its own hole is spread and not trapped, that state takes the change of the one without it.", "As the Fermi level rises through the gap, the defect's charge goes from +1 to 0, then −1. (+1/0) lies 0.83 eV above the valence-band top and 5.18 eV below the conduction-band bottom. (0/−1) lies 1.44 eV above the valence-band top and 4.56 eV below the conduction-band bottom.", "Counting from the valence-band top, the study from r²SCAN's energies, in HSE06's gap of 5.3 eV, has (0/−1) at 1.21 eV. That puts (0/−1) 4.14 eV below HSE06's conduction-band bottom. That study's energy at a charge of 0 isn't plain r²SCAN's, whose self-interaction tends to spread a carrier. The trapped hole's energy is taken from its orbital, as calculated in the same structure without that carrier.", "At a charge of −1, it has 4 N at 2.01 to 2.05 Å, where Sc had 4 N at 2.02 to 2.06 Å. At a charge of 0, with one unpaired electron and 65% of the atoms' spin on one N, it has 4 N at 1.97 to 2.24 Å, where Sc had 4 N at 2.02 to 2.06 Å. At a charge of +1, with two unpaired electrons and 63% of the atoms' spin on two N, it has 4 N at 1.95 to 2.18 Å, where Sc had 4 N at 2.02 to 2.06 Å.", "The defect's own relaxation in DD-RSH-CAM gained 1.12 eV at +1, 0.03 eV at 0 and 0.01 eV at −1. With self-interaction taken out, the study in r²SCAN traps a hole 1.21 eV from the valence-band top, at a charge of 0. Methods can differ by half an eV or more on such a carrier, even on one structure.", "At a charge of 0 the defect can capture an electron from the conduction-band bottom, which frees 4.56 eV. The atoms then move, by 1.2 amu^½ Å in mass-weighted distance, and give 0.88 eV to phonons, so the emission peaks at 3.68 eV. Of that relaxation, 0.23 eV is the correction for the cell's size, mostly for the ions' polarisation beyond it. The motion and its forces are only those within the cell. By the forces that set off that motion, the phonons' mean energy is 73 meV, and so the Huang–Rhys factor is 12. That makes the band 0.60 eV wide at half its height in the cold, and 0.64 eV at 300 K. The two states' parabolas cross 3.8 eV up, which is the classical barrier to capture without light. Any error in DD-RSH-CAM's gap passes into these energies. Stiff modes rule the phonons' mean energy, so the Huang–Rhys factor is a lower bound. This hybrid's light, as it's calculated here, wasn't checked against measurement.", "No starting structure put a second hole into the first one's distortion, so a state with two may lie lower than any here, which would deepen its level or add one.", "The search can miss holes that are trapped on separate anions, and the hybrid was given a further start for them only where its notes say so, on one choice of atoms. So a state with several holes may lie lower than any here, by some tenths of an eV or more, which would move or add levels on the valence band's side."]}, "run_times": ["HSE06 single point, with a search for lower states, in our DFT code, 2 runs (64 atoms): 81 to 113 s each on 8 vCPUs (AMD EPYC, Intel Xeon).", "HSE06 relaxation, with a search for lower states, in our DFT code, 6 runs (64 atoms): 65 to 2,701 s each on 8 vCPUs (AMD EPYC, Intel Xeon).", "HSE06 band edges of the host in our DFT code (16 atoms): 15 s on 16 vCPUs (AMD EPYC).", "HSE06 relaxation of the host's own cell in our DFT code (16 atoms): 73 s on 8 vCPUs (Intel Xeon).", "HSE06 band edges of the host in our DFT code (16 atoms): 43 s on 8 vCPUs (AMD EPYC).", "DD-RSH-CAM single point, with a search for lower states, in our DFT code, 2 runs (64 atoms): 112 to 198 s each on 8 vCPUs (AMD EPYC, Intel Xeon).", "DD-RSH-CAM relaxation, with a search for lower states, in our DFT code, 5 runs (64 atoms): 95 to 1,781 s each on 8 vCPUs (AMD EPYC, Intel Xeon).", "DD-RSH-CAM band edges of the host in our DFT code (16 atoms): 23 s on 16 vCPUs (AMD EPYC).", "DD-RSH-CAM relaxation of the host's own cell in our DFT code (16 atoms): 127 s on 8 vCPUs (Intel Xeon).", "DD-RSH-CAM band edges of the host in our DFT code (16 atoms): 192 s on 8 vCPUs (Intel Xeon).", "HSE06 single point of a reference in our DFT code, 2 runs (2 atoms): 24 to 32 s each on 8 vCPUs (AMD EPYC).", "r²SCAN single point, with a search for lower states, in our DFT code, 3 runs (64 atoms): 20 to 33 s each on 8 vCPUs (AMD EPYC, Intel Xeon).", "r²SCAN single point of a reference in our DFT code, 2 runs (2 atoms): 3 to 8 s each on 8 vCPUs (AMD EPYC)."]}